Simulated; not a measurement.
{"material": "amorphous SiO₂/largely crystalline HfO₂ with an oxide layer of 50% Ca and 50% Pr", "family": "dipole layers between amorphous silica and largely crystalline hafnia", "design": {"dopant": "Pr", "codopant": "Ca", "share": 50}, "added_cations_1e14_per_cm2": {"Ca": 3.63, "Pr": 3.63}, "method": "Learned potentials made this structure. NEP89 quenched the two films, and PET-MAD relaxed them, and then, with every mass set to 25 u, melted the middle of the stack at 5000 K, held it at 3200 K for 4.5 ps, cooled it to 1400 K in 9 ps and then to 100 K, and relaxed it. r²SCAN in our DFT code at 500 eV (PAW, Γ point, dipole correction) then relaxed it for up to 12 steps, towards 0.12 eV/Å. Atoms tagged 0 stayed where the potentials put them, and those tagged 2 moved as one body. The undoped stacks' and crystalline oxides' values were calculated beforehand in our DFT code, with the same PAW files. A threshold shift is the vacuum step of a blank, which is the same stack with a layer of HfO₂, less this stack's. The learned potential is poor for open 4f shells, so it melted La in place of Pr, and only the DFT relaxation tells the two apart. There Pr is trivalent, with its 4f electrons held in the core, so their levels are left out of the gap.", "check_against_measurements": "This method missed its check: for six elements, differences between mean shifts were 0.32 V off, where 0.25 was allowed and predicting no change gives 0.44. That supports a large change's direction, and not its size. The other quantities are unchecked. No measured shift was compared for Ca. No measured shift was compared for Pr.", "limits": "There is no silicon channel, gate metal or fixed charge, and the layer was put at the interface by hand. The potentials have no explicit long-range electrostatics. PET-MAD's energies favour large dipoles more than r²SCAN's do, so it probably exaggerates differences between layers. The slab's free faces can set its gap. The melt's height is fixed by an assumed volume for each oxide, which the added thickness mostly repeats.", "note": "This is one small glass. Its step scatters from glass to glass by 0.6 to 1.2 V, depending on the layer, so only the mean of many is a prediction. A state's shares are as our DFT code divides it among the atoms, and another division would give other shares.", "caution": "Some of these results are doubtful; see the notes after them.", "zero_of_the_shifts": "The blank only adds HfO₂ to HfO₂, which should shift nothing, yet its vacuum step lies 0.26 ± 0.05 V from that of the stack with no layer, for an unknown cause. So the zero of these shifts is unsure by about that much, and those from the blank were mostly more negative than the measured ones.", "threshold_shift_of_all_cells_V": {"mean": -0.807, "standard_error": 0.086, "cells": 125, "mean_from_the_stack_with_no_layer": -0.549}, "r2SCAN": {"vacuum_step_hafnia_less_silica_eV": -1.79, "slab_gap_eV": 3.943, "highest_filled_state_shares": {"O": 0.94, "Si": 0.04, "Hf": 0.01, "Ca": 0.01, "Pr": 0.0}, "lowest_empty_state_shares": {"O": 0.4, "Si": 0.0, "Hf": 0.58, "Ca": 0.0, "Pr": 0.01}, "threshold_shift_V": 0.424, "largest_force_left_eV_per_angstrom": 0.104, "dopants": {"Ca": {"effective_coordination_number": 5.74, "oxygen_bond_angstrom": 2.322, "share_of_its_oxygens_on_Si": 0.54, "share_of_its_oxygens_on_Hf": 0.71}, "Pr": {"effective_coordination_number": 5.05, "oxygen_bond_angstrom": 2.39, "share_of_its_oxygens_on_Si": 0.71, "share_of_its_oxygens_on_Hf": 0.52}}, "Si_O_Si_bridges": 38, "oxygens_on_one_Si": 20, "O_O_bonds": 0}, "structure_from_the_learned_potentials": {"cell_angstrom": [10.5, 10.5, 29.0], "elements": "O O O O O Si Si O Si Si Si Si O O O O O O Si O O O Si O Si Si O Si Si O O O O O O Si O O O O Si O O O O Si Si Si O O O Si Si Si O O O O O O O Si O O O Si O O Si Si O O Hf O O O Hf Hf O O O O Hf O O Hf O O Hf O Hf O O O Hf O O O O O Hf Hf O O O O O O O Hf O O O O O O O Hf Hf Hf Hf O O O O O Hf O O Hf Hf O O Hf Hf O O Hf Hf O Hf Hf O O O Ca O Pr O Ca Pr O O O O O Ca Pr Ca O Pr O", "tags": "000111011101001011000011101100111010001100010100101011000010011110001111122112112121112111222211122221122222211211121122211122222212112112111221111111111111111111", "positions_angstrom": [[0.65, 7.372, 8.637], [7.923, 1.244, 8.866], [8.606, 9.774, 5.853], [1.384, 5.72, 17.7], [3.043, 9.618, 10.532], [8.313, 6.429, 9.778], [7.054, 9.508, 6.296], [4.401, 7.056, 13.046], [8.248, 2.802, 9.239], [3.721, 7.714, 14.462], [3.577, 5.791, 7.228], [0.852, 8.734, 14.036], [9.646, 9.429, 8.161], [1.666, 3.479, 5.301], [8.967, 7.85, 10.141], [0.365, 2.667, 7.399], [1.3, 4.135, 10.027], [10.245, 4.617, 12.096], [6.63, 6.561, 7.031], [2.725, 1.775, 6.923], [2.504, 6.864, 6.629], [7.392, 6.573, 8.476], [4.238, 5.415, 12.653], [1.51, 1.104, 11.41], [7.074, 4.524, 11.645], [6.426, 0.661, 8.603], [5.719, 0.442, 10.061], [10.32, 4.251, 10.559], [10.016, 9.482, 6.593], [9.395, 3.806, 5.528], [9.609, 2.838, 10.089], [9.449, 5.317, 9.642], [3.82, 0.906, 12.634], [0.58, 0.2, 6.41], [3.945, 6.869, 15.813], [1.262, 1.297, 7.412], [8.175, 3.65, 7.841], [7.003, 2.709, 5.602], [7.139, 3.435, 10.373], [3.115, 5.355, 11.481], [0.353, 3.848, 6.252], [1.536, 0.612, 8.841], [5.041, 6.431, 7.32], [3.37, 1.193, 16.317], [3.737, 4.37, 6.482], [7.727, 5.229, 16.391], [5.783, 1.675, 5.911], [3.136, 2.977, 5.917], [7.453, 6.062, 11.133], [4.432, 2.27, 5.184], [4.285, 4.738, 14.12], [7.929, 3.869, 6.255], [2.844, 4.547, 10.016], [1.671, 10.447, 10.288], [6.676, 9.743, 7.869], [6.801, 7.912, 6.126], [5.627, 1.62, 7.546], [6.175, 0.134, 5.469], [2.136, 7.771, 14.295], [0.434, 5.36, 6.869], [0.163, 8.031, 6.176], [10.218, 8.507, 9.351], [0.469, 9.379, 10.45], [5.465, 4.645, 11.874], [1.621, 10.128, 13.587], [0.928, 6.899, 7.082], [2.892, 5.455, 8.659], [7.207, 5.324, 6.144], [2.187, 1.031, 12.888], [1.593, 4.536, 16.487], [3.78, 3.298, 9.864], [7.79, 4.221, 13.007], [10.478, 2.382, 18.568], [1.525, 0.047, 21.803], [10.269, 8.152, 23.813], [1.887, 3.328, 19.195], [6.677, 2.45, 18.445], [3.272, 1.464, 22.286], [5.128, 6.016, 17.95], [10.28, 1.212, 20.201], [6.774, 0.094, 23.758], [3.179, 4.04, 16.767], [10.27, 6.712, 22.29], [4.769, 3.392, 18.861], [5.178, 1.075, 18.071], [8.414, 10.208, 15.567], [5.021, 7.827, 21.999], [10.184, 9.232, 19.58], [8.529, 10.374, 19.567], [4.925, 9.103, 17.666], [5.022, 9.3, 23.388], [8.533, 5.298, 21.804], [3.272, 0.094, 23.759], [8.518, 7.824, 22.002], [3.266, 2.176, 18.154], [9.976, 4.068, 19.476], [7.832, 8.792, 14.347], [6.768, 8.153, 23.816], [5.021, 2.578, 21.996], [6.773, 5.343, 23.758], [5.022, 4.049, 23.387], [1.613, 10.064, 19.624], [1.677, 2.17, 13.859], [10.274, 5.343, 23.763], [3.272, 5.345, 23.761], [3.272, 8.154, 23.814], [8.533, 0.047, 21.804], [1.524, 5.297, 21.804], [10.274, 0.092, 23.761], [4.849, 5.104, 16.036], [6.63, 0.593, 15.768], [8.522, 2.575, 22.001], [3.319, 1.111, 19.983], [8.978, 5.169, 15.413], [3.251, 6.014, 20.022], [1.521, 7.825, 22.003], [10.289, 6.496, 20.091], [1.379, 5.152, 19.704], [3.27, 6.714, 22.288], [6.769, 6.714, 22.29], [1.522, 9.299, 23.389], [6.841, 9.262, 19.678], [6.758, 6.499, 20.149], [1.701, 8.873, 17.951], [5.026, 0.051, 21.803], [10.274, 2.902, 23.811], [8.522, 9.298, 23.388], [6.77, 2.904, 23.812], [1.525, 2.575, 21.999], [1.524, 4.048, 23.388], [8.507, 5.423, 19.744], [3.274, 2.903, 23.813], [9.531, 1.242, 15.072], [5.021, 10.189, 19.675], [6.771, 1.465, 22.288], [6.773, 3.919, 16.772], [8.281, 6.008, 17.771], [8.525, 4.049, 23.388], [5.185, 5.138, 19.711], [6.756, 1.282, 20.138], [4.867, 10.418, 16.176], [10.273, 1.462, 22.287], [5.023, 5.3, 21.802], [3.392, 9.039, 19.936], [0.087, 9.122, 15.453], [3.374, 7.501, 18.128], [4.413, 9.18, 14.545], [4.737, 9.503, 11.772], [7.069, 4.008, 19.636], [5.019, 2.345, 11.156], [8.543, 6.815, 13.552], [8.57, 1.599, 18.215], [10.358, 7.977, 13.071], [1.211, 5.035, 15.053], [1.424, 0.98, 18.123], [8.482, 9.386, 17.468], [6.715, 7.786, 17.942], [10.35, 7.849, 17.541], [1.184, 0.816, 15.725], [6.622, 6.19, 15.669], [10.136, 3.466, 14.101], [0.654, 3.192, 16.773]]}, "structure_after_r2SCAN": {"cell_angstrom": [10.5, 10.5, 29.0], "elements": "O O O O O Si Si O Si Si Si Si O O O O O O Si O O O Si O Si Si O Si Si O O O O O O Si O O O O Si O O O O Si Si Si O O O Si Si Si O O O O O O O Si O O O Si O O Si Si O O Hf O O O Hf Hf O O O O Hf O O Hf O O Hf O Hf O O O Hf O O O O O Hf Hf O O O O O O O Hf O O O O O O O Hf Hf Hf Hf O O O O O Hf O O Hf Hf O O Hf Hf O O Hf Hf O Hf Hf O O O Ca O Pr O Ca Pr O O O O O Ca Pr Ca O Pr O", "tags": "000111011101001011000011101100111010001100010100101011000010011110001111122112112121112111222211122221122222211211121122211122222212112112111221111111111111111111", "positions_angstrom": [[0.65, 7.372, 8.637], [7.923, 1.244, 8.866], [8.606, 9.774, 5.853], [1.545, 5.538, 17.318], [3.078, 9.505, 10.408], [8.36, 6.424, 9.723], [7.054, 9.508, 6.296], [4.323, 6.929, 12.792], [8.227, 2.792, 9.213], [3.819, 7.57, 14.254], [3.577, 5.791, 7.228], [0.986, 8.597, 13.823], [9.646, 9.429, 8.161], [1.666, 3.479, 5.301], [8.987, 7.84, 10.145], [0.365, 2.667, 7.399], [1.25, 4.011, 9.889], [10.202, 4.723, 11.98], [6.63, 6.561, 7.031], [2.725, 1.775, 6.923], [2.504, 6.864, 6.629], [7.392, 6.573, 8.476], [4.192, 5.295, 12.453], [1.667, 1.076, 11.332], [7.03, 4.477, 11.516], [6.426, 0.661, 8.603], [5.736, 0.434, 10.051], [10.307, 4.268, 10.461], [10.016, 9.482, 6.593], [9.395, 3.806, 5.528], [9.544, 2.851, 10.125], [9.489, 5.328, 9.509], [3.98, 0.805, 12.556], [0.58, 0.2, 6.41], [4.176, 6.663, 15.523], [1.262, 1.297, 7.412], [8.175, 3.65, 7.841], [7.003, 2.709, 5.602], [7.068, 3.415, 10.247], [2.983, 5.121, 11.414], [0.353, 3.848, 6.252], [1.536, 0.612, 8.841], [5.041, 6.431, 7.32], [3.523, 0.99, 15.976], [3.737, 4.37, 6.482], [7.936, 5.063, 16.009], [5.783, 1.675, 5.911], [3.136, 2.977, 5.917], [7.518, 6.012, 11.072], [4.432, 2.27, 5.184], [4.395, 4.545, 13.864], [7.929, 3.869, 6.255], [2.796, 4.411, 9.904], [1.744, 10.386, 10.238], [6.676, 9.743, 7.869], [6.801, 7.912, 6.126], [5.627, 1.62, 7.546], [6.175, 0.134, 5.469], [2.233, 7.695, 14.349], [0.434, 5.36, 6.869], [0.163, 8.031, 6.176], [10.238, 8.518, 9.353], [0.483, 9.394, 10.448], [5.427, 4.697, 11.573], [1.781, 9.983, 13.399], [0.928, 6.899, 7.082], [2.892, 5.455, 8.659], [7.207, 5.324, 6.144], [2.361, 0.92, 12.781], [1.776, 4.349, 16.114], [3.732, 3.173, 9.703], [7.712, 4.095, 12.868], [10.642, 2.179, 18.21], [1.709, -0.231, 21.4], [10.453, 7.874, 23.41], [2.066, 3.12, 18.82], [6.874, 2.202, 18.005], [3.456, 1.186, 21.883], [5.322, 5.816, 17.603], [10.45, 0.96, 19.804], [6.958, -0.184, 23.354], [3.343, 3.842, 16.427], [10.454, 6.434, 21.886], [4.984, 3.183, 18.407], [5.338, 0.858, 17.707], [8.571, 10.038, 15.209], [5.205, 7.549, 21.596], [10.352, 8.998, 19.183], [8.687, 10.13, 19.145], [5.101, 8.901, 17.288], [5.206, 9.022, 22.984], [8.717, 5.021, 21.4], [3.456, -0.183, 23.356], [8.702, 7.547, 21.598], [3.447, 1.978, 17.786], [10.171, 3.837, 19.155], [7.971, 8.667, 13.976], [6.952, 7.875, 23.412], [5.205, 2.3, 21.592], [6.957, 5.065, 23.355], [5.206, 3.772, 22.983], [1.781, 9.844, 19.223], [1.836, 2.045, 13.758], [10.458, 5.066, 23.36], [3.456, 5.067, 23.358], [3.456, 7.877, 23.41], [8.717, -0.231, 21.4], [1.708, 5.019, 21.4], [10.458, -0.185, 23.358], [5.059, 4.887, 15.722], [6.803, 0.488, 15.479], [8.706, 2.298, 21.598], [3.5, 0.891, 19.609], [9.209, 5.055, 15.053], [3.441, 5.78, 19.642], [1.705, 7.547, 21.599], [10.468, 6.279, 19.678], [1.564, 4.938, 19.309], [3.454, 6.437, 21.885], [6.953, 6.436, 21.886], [1.706, 9.022, 22.985], [7.003, 9.018, 19.312], [6.948, 6.244, 19.763], [1.889, 8.689, 17.566], [5.21, -0.227, 21.399], [10.458, 2.625, 23.407], [8.706, 9.021, 22.985], [6.954, 2.626, 23.409], [1.708, 2.298, 21.596], [1.708, 3.771, 22.985], [8.692, 5.182, 19.351], [3.458, 2.625, 23.409], [9.666, 1.092, 14.711], [5.194, 9.95, 19.28], [6.955, 1.188, 21.884], [7.016, 3.728, 16.373], [8.497, 5.819, 17.396], [8.709, 3.771, 22.984], [5.387, 4.893, 19.321], [6.96, 1.047, 19.718], [5.048, 10.261, 15.837], [10.457, 1.184, 21.883], [5.207, 5.022, 21.398], [3.564, 8.818, 19.559], [0.118, 8.988, 15.178], [3.539, 7.296, 17.76], [4.573, 9.008, 14.241], [4.839, 9.389, 11.634], [7.273, 3.764, 19.189], [4.976, 2.32, 11.084], [8.767, 6.62, 13.217], [8.771, 1.37, 17.792], [10.619, 7.794, 12.794], [1.427, 4.839, 14.669], [1.591, 0.798, 17.765], [8.609, 9.165, 17.122], [6.88, 7.572, 17.545], [10.496, 7.642, 17.215], [1.294, 0.621, 15.476], [6.819, 6.031, 15.332], [10.306, 3.284, 13.858], [0.776, 3.042, 16.414]]}, "notes_on_the_results": {"known_limit": "Where our DFT code holds a lanthanide's 4f shell in the core, it uses pslibrary's PAW files with an added f projector. That projector was set by agreement with VASP, so a repeat in VASP isn't wholly independent. "}, "run_times": ["melt and quench of 2 cells with the learned potential PET-MAD, 64 runs (162 atoms): 2,072 to 5,404 s each on 4 vCPUs (AMD EPYC, Intel Xeon).", "r²SCAN relaxation in our DFT code, 126 runs (162 atoms): 146 to 1,388 s each on 16 vCPUs (AMD EPYC, Intel Xeon).", "HSE06 single point in our DFT code, 4 runs (162 atoms): 453 to 1,267 s each on 16 vCPUs (AMD EPYC, Intel Xeon)."]}